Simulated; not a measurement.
{"formula": "CoTi2O5", "space_group": "Cmcm", "property": "infrared spectrum", "method": {"name": "r²SCAN+U (U = 2.3 eV on Co and 1.4 eV on Ti), from the harmonic vibrations at Γ and the Born charges, with those charges from Berry phases, and with the electronic permittivity in HSE06", "program": "dft", "known_error": "In our tests of r²SCAN on 200 measured infrared and Raman lines of 41 crystals, half of the frequencies were within 1.6% and nine in ten within 7%, soft ones worst, but no intensity was compared with a measurement; none of those tests was on a magnet."}, "notes": ["In our tests HSE06's electronic permittivity was 5% below the measured one in MnO, and 7 to 25% below PBEsol+U's in four oxides.", "By symmetry, the optical modes are 8Ag + 5B1g + 3B2g + 8B3g, seen in Raman spectra alone; 7B1u + 7B2u + 4B3u, seen in infrared spectra alone; and 3Au, seen in neither.", "Only a few kinds of bond are examined in naming a mode's motion, so it may also stretch others.", "The magnetic order has less symmetry than the atoms, and the modes are averaged over its domains, so any splitting that it causes is left out.", "The lines are at their harmonic, transverse frequencies. Stability away from Γ wasn't calculated. Intensities are areas, averaged over directions and for a mole of the formula as it's written. A relative one has the largest as 100, and is null where symmetry forbids the line. Brackets give the direction of the field that is absorbed. Only the main shares of the kinetic energy are given.", "The remaining notes are on the crystal's structure and ground state.", "In our tests on oxides, the gap in r²SCAN with a U missed measured ones by 0.5 eV on average, and was about as often too wide as too narrow.", "r²SCAN+U can choose the wrong magnetic order, or give one to a crystal that really has none."], "values": {"infrared_active_lines": 18, "strongest_line_cm-1": 390, "its_intensity_km_per_mol": 2781, "total_intensity_km_per_mol": 11407, "highest_polar_longitudinal_frequency_cm-1": 878, "lines": [{"frequency_cm-1": 105, "symmetry": "Au", "relative_intensity": null, "raman_active": false, "kinetic_energy": "Ti 66%, O 34%"}, {"frequency_cm-1": 113, "symmetry": "B1u (∥ c)", "relative_intensity": 0, "raman_active": false, "kinetic_energy": "Ti 59%, O 36%"}, {"frequency_cm-1": 132, "symmetry": "B1g", "relative_intensity": null, "raman_active": true, "kinetic_energy": "Co 79%"}, {"frequency_cm-1": 160, "symmetry": "B2g", "relative_intensity": null, "raman_active": true, "kinetic_energy": "O 71%, Ti 29%"}, {"frequency_cm-1": 161, "symmetry": "Ag", "relative_intensity": null, "raman_active": true, "kinetic_energy": "Co 74%"}, {"frequency_cm-1": 168, "symmetry": "B3u (∥ a)", "relative_intensity": 1, "raman_active": false, "kinetic_energy": "Co 66%, Ti 25%"}, {"frequency_cm-1": 173, "symmetry": "B1g", "relative_intensity": null, "raman_active": true, "kinetic_energy": "O 65%, Ti 27%"}, {"frequency_cm-1": 190, "symmetry": "B3g", "relative_intensity": null, "raman_active": true, "kinetic_energy": "Ti 70%, Co 26%"}, {"frequency_cm-1": 205, "symmetry": "B2g", "relative_intensity": null, "raman_active": true, "kinetic_energy": "Ti 68%, O 32%"}, {"frequency_cm-1": 212, "symmetry": "B1g", "relative_intensity": null, "raman_active": true, "kinetic_energy": "Ti 58%, O 37%"}, {"frequency_cm-1": 217, "symmetry": "B3g", "relative_intensity": null, "raman_active": true, "kinetic_energy": "Co 60%, O 25%"}, {"frequency_cm-1": 217, "symmetry": "B2u (∥ b)", "relative_intensity": 0, "raman_active": false, "kinetic_energy": "Ti 50%, O 44%"}, {"frequency_cm-1": 243, "symmetry": "B1u (∥ c)", "relative_intensity": 20, "raman_active": false, "kinetic_energy": "O 53%, Co 45%"}, {"frequency_cm-1": 254, "symmetry": "B2u (∥ b)", "relative_intensity": 11, "raman_active": false, "kinetic_energy": "Co 58%, O 33%"}, {"frequency_cm-1": 263, "symmetry": "B1u (∥ c)", "relative_intensity": 45, "raman_active": false, "kinetic_energy": "O 59%, Ti 40%", "motion": "stretches Ti–O"}, {"frequency_cm-1": 270, "symmetry": "Ag", "relative_intensity": null, "raman_active": true, "kinetic_energy": "Ti 87%"}, {"frequency_cm-1": 277, "symmetry": "Au", "relative_intensity": null, "raman_active": false, "kinetic_energy": "O 78%, Ti 22%"}, {"frequency_cm-1": 284, "symmetry": "B3g", "relative_intensity": null, "raman_active": true, "kinetic_energy": "O 68%, Ti 30%"}, {"frequency_cm-1": 285, "symmetry": "B3u (∥ a)", "relative_intensity": 20, "raman_active": false, "kinetic_energy": "O 80%, Ti 20%"}, {"frequency_cm-1": 300, "symmetry": "Ag", "relative_intensity": null, "raman_active": true, "kinetic_energy": "O 81%"}, {"frequency_cm-1": 320, "symmetry": "B2u (∥ b)", "relative_intensity": 53, "raman_active": false, "kinetic_energy": "O 59%, Ti 38%", "motion": "stretches Ti–O"}, {"frequency_cm-1": 322, "symmetry": "B1u (∥ c)", "relative_intensity": 3, "raman_active": false, "kinetic_energy": "O 44%, Ti 32%, Co 24%"}, {"frequency_cm-1": 330, "symmetry": "B2u (∥ b)", "relative_intensity": 1, "raman_active": false, "kinetic_energy": "O 93%"}, {"frequency_cm-1": 339, "symmetry": "Ag", "relative_intensity": null, "raman_active": true, "kinetic_energy": "O 87%"}, {"frequency_cm-1": 362, "symmetry": "B3g", "relative_intensity": null, "raman_active": true, "kinetic_energy": "O 64%, Ti 28%"}, {"frequency_cm-1": 390, "symmetry": "B3u (∥ a)", "relative_intensity": 100, "raman_active": false, "kinetic_energy": "O 83%", "motion": "stretches Ti–O"}, {"frequency_cm-1": 400, "symmetry": "Ag", "relative_intensity": null, "raman_active": true, "kinetic_energy": "O 66%, Ti 30%", "motion": "stretches Ti–O"}, {"frequency_cm-1": 422, "symmetry": "B2u (∥ b)", "relative_intensity": 26, "raman_active": false, "kinetic_energy": "O 76%, Ti 24%"}, {"frequency_cm-1": 423, "symmetry": "B1g", "relative_intensity": null, "raman_active": true, "kinetic_energy": "O 91%"}, {"frequency_cm-1": 450, "symmetry": "B1u (∥ c)", "relative_intensity": 32, "raman_active": false, "kinetic_energy": "O 89%", "motion": "stretches Ti–O"}, {"frequency_cm-1": 451, "symmetry": "B3g", "relative_intensity": null, "raman_active": true, "kinetic_energy": "O 94%", "motion": "stretches Ti–O"}, {"frequency_cm-1": 475, "symmetry": "Au", "relative_intensity": null, "raman_active": false, "kinetic_energy": "O 89%", "motion": "stretches Ti–O"}, {"frequency_cm-1": 482, "symmetry": "Ag", "relative_intensity": null, "raman_active": true, "kinetic_energy": "O 98%", "motion": "stretches Ti–O"}, {"frequency_cm-1": 485, "symmetry": "B3g", "relative_intensity": null, "raman_active": true, "kinetic_energy": "O 66%, Ti 34%"}, {"frequency_cm-1": 506, "symmetry": "Ag", "relative_intensity": null, "raman_active": true, "kinetic_energy": "O 49%, Ti 49%"}, {"frequency_cm-1": 518, "symmetry": "B3u (∥ a)", "relative_intensity": 46, "raman_active": false, "kinetic_energy": "O 94%", "motion": "stretches Ti–O"}, {"frequency_cm-1": 556, "symmetry": "B1u (∥ c)", "relative_intensity": 0, "raman_active": false, "kinetic_energy": "O 93%", "motion": "stretches Ti–O"}, {"frequency_cm-1": 602, "symmetry": "B3g", "relative_intensity": null, "raman_active": true, "kinetic_energy": "O 87%", "motion": "stretches Ti–O"}, {"frequency_cm-1": 617, "symmetry": "B2g", "relative_intensity": null, "raman_active": true, "kinetic_energy": "O 98%", "motion": "stretches Ti–O"}, {"frequency_cm-1": 627, "symmetry": "B1g", "relative_intensity": null, "raman_active": true, "kinetic_energy": "O 98%", "motion": "stretches Ti–O"}, {"frequency_cm-1": 635, "symmetry": "B2u (∥ b)", "relative_intensity": 6, "raman_active": false, "kinetic_energy": "O 76%, Ti 24%", "motion": "stretches Ti–O"}, {"frequency_cm-1": 705, "symmetry": "B1u (∥ c)", "relative_intensity": 6, "raman_active": false, "kinetic_energy": "O 91%", "motion": "stretches Ti–O"}, {"frequency_cm-1": 740, "symmetry": "B2u (∥ b)", "relative_intensity": 38, "raman_active": false, "kinetic_energy": "O 86%", "motion": "stretches Ti–O"}, {"frequency_cm-1": 759, "symmetry": "B3g", "relative_intensity": null, "raman_active": true, "kinetic_energy": "O 92%", "motion": "stretches Ti–O"}, {"frequency_cm-1": 776, "symmetry": "Ag", "relative_intensity": null, "raman_active": true, "kinetic_energy": "O 92%", "motion": "stretches Ti–O"}]}, "structure": {"cell": {"a": 3.725, "b": 9.754, "c": 10.114}, "sites": [["Co", "4c", 0, 0.1906, 0.25], ["Ti", "8f", 0, 0.1337, 0.5673], ["O", "4c", 0, 0.786, 0.25], ["O", "8f", 0, 0.0466, 0.1114], ["O", "8f", 0, 0.3137, 0.0599]], "relaxed_in": "r²SCAN+U (U = 2.3 eV on Co and 1.4 eV on Ti)", "starting_structure": "a calculated one from the Materials Project"}, "ground_state": {"method": "r²SCAN+U", "program": "dft", "energy_above_hull_meV_per_atom": 0, "magnetic_order": "antiferromagnetic"}, "notes_on_the_results": {"notes": ["The Born charges, as means over directions and each element's atoms, are 2.30 for Co, 5.37 for Ti and −2.61 for O. A line's dipole needn't follow from the mean Born charges, since their principal values run from −4.78 to −0.93 for O."]}, "run_times": {"this_property": ["r²SCAN+U finite-difference Γ-point phonons with their ground state (32 atoms, 40 k-points, spin-polarised): 31 s on one H100 GPU.", "r²SCAN+U single point with Berry-phase polarisation, 27 runs (32 atoms, 72 k-points, spin-polarised): 12 to 72 s each on 16 vCPUs (AMD EPYC), summing to 26 min.", "HSE06 single point (32 atoms, 12 k-points, spin-polarised): 5.2 min on 16 vCPUs (AMD EPYC).", "HSE06 DFPT permittivity and Born charges with their ground state (32 atoms, 12 k-points, further k-points of its own for the field's response, spin-polarised): 6.8 min on 32 vCPUs (AMD EPYC).", "Together these used 12 vCPU-hours and 31 s of an H100."]}}